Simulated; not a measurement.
{"formula": "AgCuGeSe3", "space_group": "Cc", "property": "point defect", "of": {"defect": "Ni on Cu's site"}, "method": {"name": "HSE06 supercell at one k-point, with the atoms held where r²SCAN left them after a search in PBEsol, and corrected for its size", "program": "VASP 6.6.1, with our DFT code for the band gap and the permittivities, and pydefect 0.10.1 for the correction", "known_error": "Twelve levels of V to Ni in five semiconductors, none an oxide or halide, lay 0.2 eV too near the valence band on average and up to 0.75; those tests had no host whose gap r²SCAN closes."}, "notes": ["Charges from +3 to −1 were calculated, in a supercell of 48 atoms whose images lie 10.8 Å apart. There, at one mean-value k-point, away from Γ, VASP relaxed 25 defect structures with PBEsol, and then, with r²SCAN, the best at each charge that the defect held. A relaxation stops, often at its first step in the second functional, once it is predicted to gain under 4 meV more in the first or 8 meV in the second, and that gain is counted. One that runs out of steps may have up to 50 meV left. The size correction (after Kumagai and Oba) uses a static permittivity of 12.9 to 15.9 by axis, from our DFT code's perturbation theory with r²SCAN. That functional gives this crystal a direct gap of only 0.15 eV, so the permittivity is a rough one, from a coarse k-mesh that avoids the points of high symmetry.", "Where Ni has a partly filled d or f shell, its levels are less sure, since its structures and spins come from semilocal functionals, and a hybrid too can misplace such a shell.", "Only the nearest neighbours are listed, so longer bonds may be left out.", "The remaining notes are on the crystal's structure and ground state.", "r²SCAN puts Cu's and Ag's filled d levels too high, so such a compound's gap is typically 0.6 to 1.1 eV too narrow, and can close."], "structure": {"cell": {"a": 7.029, "b": 12.172, "c": 7.079, "beta": 111.36}, "sites": [["Ag", "4a", 0, 0.2505, 0], ["Cu", "4a", -0.0023, 0.0849, 0.4864], ["Ge", "4a", 0.0222, 0.417, 0.5151], ["Se", "4a", 0.3703, 0.0724, 0.6349], ["Se", "4a", 0.3823, 0.4305, 0.6252], ["Se", "4a", 0.4028, 0.2474, 0.103]], "relaxed_in": "r²SCAN", "starting_structure": "a calculated one from the Materials Project"}, "values": {"host_band_gap_eV": 0.45, "stable_charges": [0], "transition_levels": []}, "ground_state": {"method": "r²SCAN", "program": "our DFT code", "energy_above_hull_meV_per_atom": 20, "magnetic_order": "none"}, "notes_on_the_results": {"notes": ["VASP then ran HSE06 on two of the defect's structures and on the perfect cell, with the atoms held. Those are the states that were stable in r²SCAN or might become so, with any other spin that lay lowest in PBEsol but that neither of the two could hold, and the hybrid hasn't tested any other charge. The valence-band top is the perfect cell's highest level, moved by r²SCAN's step from its k-point to the true top, and the gap of 0.5 eV is HSE06's by our DFT code.", "The defect is neutral at every Fermi level, with no level found in the gap. No positive state was found to be stable in the gap. No negative state was found to be stable in the gap.", "Counting from the valence-band top, the study from r²SCAN's energies, in the same gap, has no level in the gap.", "At a charge of 0, with one unpaired electron and 91% of the atoms' spin on one Ni, it has 4 Se at 2.33 to 2.36 Å, where Cu had 4 Se at 2.39 to 2.45 Å."]}, "run_times": {"this_property": ["Our DFT code, r²SCAN single point (12 atoms, 32 k-points): 19 s on 4 vCPUs (AMD EPYC).", "Our DFT code, HSE06 single point with band energies, 2 runs (12 atoms, 63 k-points): 5.2 min (bands at 4 k-points) and 10 min (bands at 5 k-points) on 16 vCPUs.", "Our DFT code, HSE06 single point (12 atoms, 63 k-points): 2.1 min on 16 vCPUs (AMD EPYC).", "Our DFT code, r²SCAN single point with band energies (12 atoms, 4×4×4 k-mesh, bands at 4 k-points): 10 s on 16 vCPUs (Intel Xeon).", "Our DFT code, r²SCAN DFPT permittivity and Born charges with their ground state (12 atoms, 3×3×3 k-mesh): 13 min on 4 vCPUs (AMD EPYC).", "Our DFT code, r²SCAN DFPT Γ-point phonons with their ground state (12 atoms, 3×3×3 k-mesh): 2.2 min on 4 vCPUs (AMD EPYC 9R45).", "pydefect, finite-size charge corrections, 25 runs: 2 to 4 s each on 4 vCPUs, summing to 52 s.", "Its runs, timed or not, include those on the perfect crystal, and the semilocal search for the defect's structures."]}}